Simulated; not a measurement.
{"formula": "RbCuFe2Cl8", "space_group": "C2/m", "property": "altermagnetism and spin splitting", "method": {"name": "r²SCAN+U+rVV10 (U = 2.5 eV on Fe)", "program": "dft", "known_error": "Its classing of a given order agreed with a second analysis for all 137 antiferromagnets in our tests, so it is as sure as the calculated order and structure."}, "notes": ["These values belong to the calculated collinear order, which may well not be the real one, and another order would have others.", "The remaining notes are on the crystal's structure and ground state.", "r²SCAN binds monovalent Cu in halides too weakly against divalent Cu and the metal, by 0.3 to 0.5 eV for each Cu atom in our tests against measurement. So it makes the real CuCl, CuBr and CuI unstable, and halides with less Cu too stable.", "In our tests on five chlorides and bromides, the gap in r²SCAN with a U was up to 1.5 eV too narrow.", "r²SCAN+U+rVV10 can choose the wrong magnetic order, or give one to a crystal that really has none."], "structure": {"cell": {"a": 9.957, "b": 7.09, "c": 9.118, "beta": 100.15}, "sites": [["Rb", "2a", 0, 0, 0], ["Cu", "2c", 0, 0, 0.5], ["Fe", "4i", 0.3951, 0, 0.7091], ["Cl", "4i", 0.2383, 0, 0.5035], ["Cl", "4i", 0.3195, 0, 0.9229], ["Cl", "8j", 0.0288, 0.2487, 0.7021]], "relaxed_in": "r²SCAN+U+rVV10 (U = 2.5 eV on Fe)", "starting_structure": "a calculated one from the Alexandria database"}, "values": {"is_altermagnet": false, "largest_spin_moment_within_a_sphere_μB": 3.84}, "ground_state": {"method": "r²SCAN+U+rVV10", "program": "dft", "energy_above_hull_meV_per_atom": 62, "magnetic_order": "antiferromagnetic"}, "notes_on_the_results": {"notes": ["In the calculated order, spins are parallel out to 5.35 Å, and opposed in all of the Fe–Fe pairs at 5.62 Å and in all at 6.11 Å. The real crystal's pattern can be another.", "It isn't an altermagnet, since a translation takes one spin's atoms to the other's, which makes the two spins' bands the same at every k-point. None of the orders that were searched is one."]}}